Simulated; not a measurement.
{"formula": "MgGa6", "space_group": "P4/mmm", "property": "electric field gradients and quadrupole couplings", "method": {"name": "r²SCAN", "program": "dft", "known_error": "In our tests on 74 crystals, 83 quadrupole couplings of various elements lay typically 10% from the measured ones, and within 25% four times in five, though small ones can be far off."}, "caution": "Some of these results are doubtful; see the notes after them.", "structure": {"cell": {"a": 4.054, "c": 7.879}, "sites": [["Mg", "1a", 0, 0, 0], ["Ga", "1b", 0, 0, 0.5], ["Ga", "1c", 0.5, 0.5, 0], ["Ga", "4i", 0, 0.5, 0.2705]], "relaxed_in": "r²SCAN", "starting_structure": "a calculated one from the Alexandria database"}, "values": {"sites": null}, "ground_state": {"method": "r²SCAN", "program": "dft", "energy_above_hull_meV_per_atom": 103, "magnetic_order": "none"}, "notes_on_the_results": {"notes": ["The gradients are for atoms at rest. Vzz is the tensor's principal value of largest size, in 10²¹ V/m², and η its asymmetry. C_Q is the size of eQVzz/h, for ⁶⁹Ga, which has spin 3/2 and Q = +171 mb (Stone, IAEA, INDC(NDS)-0833, 2021). A site's number counts its element's sites in the structure's order. None is given as a value, since a gradient at Ga didn't settle.", "The gradient at Ga1 didn't settle, since its Vzz of about +0.56 changes by 0.16 on a coarser mesh of k-points.", "At Ga2, Vzz = +3.68 along c and η = 0, so ⁶⁹Ga has C_Q = 15.2 MHz and its NQR line at 7.61 MHz. A coarser mesh of k-points changes it by 7%.", "At Ga3, Vzz = −2.94 at right angles to c and η = 0.68, so ⁶⁹Ga has C_Q = 12.1 MHz and its NQR line at 6.53 MHz.", "By Löwdin's projections, Ga2's p orbital along the axis of Vzz holds 0.62 electrons, and the two across it 0.81 each on average; Ga3's p orbital along the axis of Vzz holds 0.71 electrons, and the two across it 0.65 each on average. These counts move charge from anions to cations, so they compare only between sites with like neighbours, and to about 0.03 electron. In our tests an imbalance of under 0.2 electron followed the gradient poorly.", "Vzz at other sites: Mg +0.08.", "At another element's site that isn't called unsure, a coarser mesh of k-points may change the gradient by up to a quarter, or by 0.04 × 10²¹ V/m² where it is small.", "The remaining notes are on the crystal's structure and ground state.", "Another structure of this formula, one from Alexandria in space group P4/nbm, lies 40 meV per atom below the crystal."]}, "run_times": {"this_property": ["r²SCAN single point with electric field gradients (7 atoms, 3,072 k-points): 13 s on 16 vCPUs (AMD EPYC).", "r²SCAN single point with electric field gradients (7 atoms, 1,440 k-points): 22 s on 4 vCPUs (Intel Xeon).", "r²SCAN single point (7 atoms, 648 k-points): 17 s on 4 vCPUs (Intel Xeon).", "Together these used 6.1 vCPU-minutes."]}}